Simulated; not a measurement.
{"formula": "Cu2ScO4", "space_group": "I4_1/a", "property": "surface energy and band edges", "of": {"face": "(1 1 0)", "terminations": ["O, with 2 Cu at 0.76 Å beneath it as cut", "O, with Sc at 0.54 Å beneath it as cut"]}, "method": {"name": "r²SCAN on a slab", "program": "dft", "known_error": "Magnets with a gap are untested, and on ten faces of other crystals ionisation energies were on average 0.8 eV too low in r²SCAN and 0.4 eV off in HSE06, and up to 1.7 and 1.1 too low."}, "notes": ["Those differ slightly, which adds to the error of any difference between the runs, and can by itself fail a check.", "The slab was started in the crystal's magnetic order, and no other was tried at the face.", "The band edges given are the crystal's own.", "The surface stress is rough: in our test on one face of a metal, it went from 0.8 to 1.9 N/m with the mesh and the thickness.", "The moments are sizes, for each element's outermost atoms, however deep those lie. Each is within a sphere whose radius is about 0.4 of its atom's shortest bond, so a change in that bond at the face changes the value by that alone.", "The cut isn't flat, but goes round some atoms.", "The cut breaks 16.3 Sc–O (2.20 to 2.32 Å) and 5.4 Cu–O (1.82 to 1.93 Å) bonds per nm², for the two new faces together.", "The slab's two sides differ, so its energy and stress are their means, and any pair of numbers is in the order of the terminations.", "The slab's atoms weren't shaken in DFT, so any distortion that orders the orbitals at the face may have been missed. In our tests with a U on six faces whose ions have a choice of orbitals, shaking lowered two surface energies, by 12 and 23%.", "The slab is bare and stoichiometric. A learned potential (PET-OMat) chose its cut and starting positions, from which r²SCAN relaxed it, with its middle held. A reconstruction may have been missed.", "The remaining notes are on the crystal's structure and ground state.", "r²SCAN can choose the wrong magnetic order, or give one to a crystal that really has none."], "caution": "Some of these results are doubtful; see the notes after them.", "values": {"mean_surface_energy_J_per_m2": 1.47, "ionisation_energy_eV": [5.94, 6.03], "electron_affinity_eV": [5.57, 5.65], "work_function_eV": [5.77, 5.86], "mean_tensile_surface_stress_averaged_over_directions_N_per_m": 1.3, "outer_atoms_move_out_from_slab_middle_A": [{"O": 0.19}, {"O": -0.23}], "moment_within_spheres_of_topmost_atoms_μB": [{"Cu": 0.39}, {"Cu": 0.15}], "their_moment_within_spheres_in_the_crystal_μB": [{"Cu": {"least": 0.02, "greatest": 0.57}}, {"Cu": {"least": 0.02, "greatest": 0.57}}]}, "structure": {"origin_choice": 2, "cell": {"a": 5.434, "c": 9.365}, "sites": [["Cu", "8c", 0, 0, 0], ["Sc", "4b", 0, 0.25, 0.625], ["O", "16f", 0.1547, 0.0546, 0.8219]], "relaxed_in": "r²SCAN", "starting_structure": "a calculated one from the Alexandria database", "slab": {"atoms": 70, "thickness_A": 18.8, "surface_cell": {"a": 6.11, "b": 6.11, "gamma": 100.1}}}, "ground_state": {"method": "r²SCAN", "program": "dft", "energy_above_hull_meV_per_atom": 5, "magnetic_order": "antiferromagnetic"}, "notes_on_the_results": {"notes": ["The slab has no gap. That may be because its faces have states of their own or charge passes between them, but also because its d or f electrons have filled other orbitals than in the crystal, so all its values are doubtful.", "A calculation of the band edges in HSE06 failed.", "The remaining notes are on the crystal's structure and ground state.", "In its magnetic order, a distortion strains the crystal by up to 2.2% and shifts atoms by up to 0.04 Å, which is averaged out in the structure that is given.", "Without a U, the gap in r²SCAN of a compound with moments on an open d shell can be several times too narrow."]}, "run_times": {"this_property": ["The learned potential PET-OMat, first guess at the structure, which DFT may not use (14 atoms): 8 s on 4 vCPUs (Intel Xeon).", "The learned potential PET-OMat, screening and relaxations of candidate slabs, 3 runs (at most 96 atoms): from 2.3 min (1 face) to 6.3 min (12 faces) on 16 vCPUs (AMD EPYC), summing to 11 min.", "r²SCAN single point, 2 runs (112 atoms, 15 k-points, spin-polarised, cell with vacuum): 48 to 56 min each on 16 vCPUs (AMD EPYC).", "r²SCAN single point, 17 runs (spin-polarised): from 13 s (14 atoms, 225 k-points) to 13 min (70 atoms, 54 k-points, cell with vacuum) on 16 vCPUs, summing to 52 min.", "r²SCAN single point, 7 runs (spin-polarised, cell with vacuum): from 6.8 min (70 atoms, 81 k-points) to 17 min (112 atoms, 54 k-points) on 32 vCPUs (AMD EPYC), summing to 80 min.", "r²SCAN relaxation in a fixed cell, 9 runs (spin-polarised, cell with vacuum): from 1.7 min (42 atoms, 16 k-points, 5 steps) to 15 min (70 atoms, 24 k-points, 10 steps) on 16 vCPUs, summing to 53 min.", "r²SCAN relaxation in a fixed cell, 2 runs (112 atoms, 24 k-points, spin-polarised, cell with vacuum): 8.0 min (6 steps) and 8.6 min (7 steps) on 32 vCPUs (AMD EPYC).", "HSE06 single point with band energies (14 atoms, 60 k-points, bands at 7 k-points, spin-polarised): 49 s on 16 vCPUs (AMD EPYC).", "r²SCAN single point with band energies (14 atoms, 60 k-points, bands at 1 k-point, spin-polarised): 19 s on 4 vCPUs (AMD EPYC).", "r²SCAN single point with band energies, 2 runs (spin-polarised): 11 s (14 atoms, 128 k-points, bands at 1 k-point) and 5.3 min (70 atoms, 30 k-points, bands at 29 k-points, cell with vacuum) on 16 vCPUs (AMD EPYC).", "HSE06 single point, unfinished, 2 runs (70 atoms, 12 k-points, spin-polarised, cell with vacuum): 5.0 h each on 32 vCPUs (AMD EPYC).", "HSE06 single point, unfinished (42 atoms, 16 k-points, spin-polarised, cell with vacuum): 5.0 h on 16 vCPUs (AMD EPYC).", "HSE06 single point, with its SCF unconverged (70 atoms, 12 k-points, spin-polarised, cell with vacuum): 15 min on 32 vCPUs (AMD EPYC).", "HSE06 single point, with its SCF unconverged (42 atoms, 9 k-points, spin-polarised, cell with vacuum): 5.7 min on 16 vCPUs (AMD EPYC).", "HSE06 single point (42 atoms, 9 k-points, spin-polarised, cell with vacuum): 36 min on 16 vCPUs (AMD EPYC).", "Together these used 530 vCPU-hours.", "These runs were for 4 cuts of its faces together."]}}